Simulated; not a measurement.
{"formula": "CaCuScS3", "space_group": "P2_1/m", "property": "Bader charges", "method": {"name": "r²SCAN, with Bader's analysis of the density", "program": "our DFT code", "known_error": "In our tests on over 100 crystals, our DFT code's and VASP's mean charges of an element differed by 0.01 e in the median, and by about 0.3 e at most, in perchlorates, where our DFT code's match a calculation with all the electrons."}, "notes": ["Sites are numbered by element in the order of the structure's list, and are given only where an element's atoms differ by 0.05 e or more.", "A Bader charge is not an oxidation state: in a salt it's usually smaller, and in an alloy it also counts how the atoms share the space.", "Our own script averages the atoms' charges, and gives any maximum of the density on a bond between two like atoms of a non-metal or metalloid to those atoms.", "The remaining notes are on the crystal's structure and ground state.", "r²SCAN puts Cu's and Ag's filled d levels too high, so such a compound's gap is typically 0.6 to 1.1 eV too narrow, and can close."], "structure": {"cell": {"a": 7.708, "b": 3.739, "c": 8.369, "beta": 104.06}, "sites": [["Ca", "2e", 0.195, 0.25, 0.2409], ["Cu", "2e", 0.087, 0.25, 0.5878], ["Sc", "2e", 0.6739, 0.25, 0.1661], ["S", "2e", 0.1019, 0.25, 0.8641], ["S", "2e", 0.5628, 0.25, 0.843], ["S", "2e", 0.764, 0.25, 0.4819]], "relaxed_in": "r²SCAN", "starting_structure": "a calculated one from the Alexandria database"}, "values": {"mean_charges_e": {"Ca": 1.54, "Cu": 0.39, "Sc": 1.86, "S": -1.26}, "charges_of_unlike_sites_e": {"S1": -1.3, "S2": -1.36, "S3": -1.12}, "mean_basin_volumes_Å3": {"Ca": 13.5, "Cu": 12.1, "Sc": 10.0, "S": 27.1}}, "ground_state": {"method": "r²SCAN", "program": "our DFT code", "energy_above_hull_meV_per_atom": 5, "magnetic_order": "none"}, "run_times": {"this_property": ["Our DFT code, r²SCAN single point with Bader charges (12 atoms, 168 k-points): 30 s on 4 vCPUs (AMD EPYC)."]}}